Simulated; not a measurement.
{"fragment": "Al(CH3CH(CH2)CH3)(iPr-amd)", "formula": "AlC12H26N2", "abbreviations": {"CH3CH(CH2)CH3": "isobutyl, C4H9", "iPr-amd": "N,N'-diisopropylacetamidinate, C8H17N2"}, "face": "Ni₂Al₃(10-11)", "about": "Part of a network of reactions for the thermal atomic layer deposition of Ni2Al3 on itself. The slab was cut from the crystal at rev-vdW-DF2's lattice (a = 4.023, c = 4.895 Å), and is 8.5 Å thick, with its lowest 56% of atoms held and Al outermost. In rev-vdW-DF2 it had the lowest surface energy of 27 endings of 9 low-index faces that aren't polar, each in its smallest cell, at chemical potentials midway between those of the film's equilibria with its two neighbouring solids. In rev-vdW-DF2's tests of this slab with Cl, CO and an adatom, a finer k-mesh than the energies' moved an energy of adsorption by up to 0.01 eV (0.9%), a wider cell (where the site was the same) by 0.01 eV (0.9%), and more held layers by 0.04 eV (2.9%), where the percentages are of those energies' mean size.", "method": "Plane-wave PAW DFT. rev-vdW-DF2 made the structures and vibrations, from starts that learned potentials proposed, and r²SCAN+rVV10, optB88-vdW and RPBE are single points on those structures. optB88-vdW is close kin to rev-vdW-DF2, so their agreement shows little, and RPBE has no dispersion, so it binds large fragments too weakly. A star marks what is adsorbed. Each fragment is alone in its cell on a clean face, where a film that grows is crowded and rough. Energies are electronic, with no zero-point energy unless they say so. The slab is Al96Ni48, with its lowest 80 atoms held, in a cell of 1.93 nm² by 27.5 Å, with a dipole correction. Its k-mesh is 2×2 shifted for structures and 3×3 for energies, which are extrapolated from a Gaussian smearing of 0.2 eV. Each energy had a search for lower electronic states. rev-vdW-DF2's also tested for a magnet, and the other methods have spin only where it found one. Free molecules and solids were relaxed in rev-vdW-DF2 too, in cells and meshes of their own, and each method has one cutoff for them and the slab. Atoms count as bonded within 1.22 times the sum of their covalent radii plus 0.1 Å, and hollows of different stacking aren't told apart. Wavenumbers are with the slab held still, so by the reduced mass the stretch of a bond to one of its atoms is too low, by up to about half where that atom is much the lighter.", "search": "The learned potential PET-MAD relaxed 112 starts, which were made by docking it at random sites. It then tried 96 changes to the lowest. Another learned potential relaxed 144 more starts. DFT relaxed 4 of the proposed structures.", "known_errors": ["Against 9 binding energies of H, O and small molecules on Ru, Rh and Ir, derived from measurements, the mean absolute error was 0.33 eV (29% of the mean size) in rev-vdW-DF2, 0.49 (43%) in r²SCAN+rVV10, 0.33 (29%) in optB88-vdW and 0.29 (25%) in RPBE. In rev-vdW-DF2, all of them were too strong. RPBE's error is mostly that of NH₃ and two alkanes, which it binds too weakly or not at all. In rev-vdW-DF2, 7 differences between them of over 0.2 eV (0.61 on average) were 25% off, and 100% had the right sign. So rev-vdW-DF2 missed our pass mark (0.2 eV and 25%, with differences under 50% off and 85% right in sign). Trends between faces are barely tested. No measured case had a halogen, a precursor or a large ligand, or was on Mo or a compound.", "In all 26 whole reactions that were checked against tabulated enthalpies (of metal halides, carbonyls and RuO₄), all four methods put the way from the gaseous precursor to the film too far uphill, by a mean 1.6 to 1.9 eV a molecule (47% to 57% of the mean size). Their spread doesn't show this error, and how it's shared among the steps is unknown.", "A random 75 early fragments were searched again, about three times as hard and from another seed. In rev-vdW-DF2 that found a state over 0.1 eV lower (3% of a mean formation energy) in 6 of them, by at most 0.8 eV. The larger ones among them had had about 50 to 65 starts on PET-MAD, where later ones have 112."], "first_starts_that_became_something_else_on_PET-MAD": {"Al(iPr-amd)* + CH3CH(CH2)CH3*": 1}, "formation_energy_eV": {"reaction": "Al(solid) + 12 CH4(g) + 2 NH3(g) → Al(CH3CH(CH2)CH3)(iPr-amd)* + 14 H2(g)", "rev-vdW-DF2": 6.05, "r²SCAN+rVV10": 7.16, "optB88-vdW": 5.59, "RPBE": 10.74, "range": "5.15 eV, 70% of their mean size (1.57 eV without RPBE)", "signs": "agree"}, "in_rev-vdW-DF2": {"bonded": "Al to 3 Al; C to 1 Al; N to 1 Al (×2)", "bonds_to_the_slab_Å": {"Al1–Al(s)": [2.55, 3.07, 3.08], "C19–Al(s)": [2.07], "N20–Al(s)": [2.02], "N31–Al(s)": [2.01]}, "own_bonds_Å": {"Al1–C2": 2.01, "C2–C5": 1.54, "C5–C7": 1.53, "C5–C11": 1.53, "Al1–C19": 2.51, "C15–C19": 1.52, "Al1–N20": 1.98, "C19–N20": 1.57, "N20–C21": 1.5, "C21–C23": 1.53, "C21–C27": 1.53, "Al1–N31": 1.98, "C19–N31": 1.57, "N31–C32": 1.5, "C32–C34": 1.53, "C32–C38": 1.53}, "bader_charge_e": "not given, as its basins were doubtful", "work_function_eV": {"clean": 3.88, "with_it": 3.42}, "largest_move_of_a_slab_atom_Å": 0.34, "poses_and_their_eV_above_it_on_the_structures_mesh": [["Al to 3 Al; C to 1 Al; N to 1 Al (×2)", 0.0], ["Al to 3 Al; C to 1 Al; N to 1 Al (×2)", 0.06]], "structure_Å": "Al1 0.00 0.00 2.34; C2 -0.72 0.59 4.12; H3 0.15 0.89 4.74; H4 -1.18 -0.25 4.68; C5 -1.73 1.74 4.04; H6 -1.38 2.48 3.29; C7 -3.09 1.23 3.56; H8 -3.82 2.05 3.41; H9 -3.52 0.52 4.29; H10 -2.99 0.69 2.60; C11 -1.88 2.48 5.37; H12 -0.92 2.90 5.70; H13 -2.23 1.79 6.15; H14 -2.61 3.31 5.30; C15 2.93 -1.96 3.18; H16 2.99 -3.05 3.09; H17 3.96 -1.60 3.09; H18 2.57 -1.72 4.20; C19 2.07 -1.39 2.06; N20 0.58 -1.88 2.12; C21 0.16 -2.80 3.23; H22 0.59 -2.42 4.17; C23 0.60 -4.26 3.05; H24 0.00 -4.74 2.26; H25 0.40 -4.83 3.98; H26 1.66 -4.39 2.80; C27 -1.36 -2.80 3.38; H28 -1.84 -3.34 2.54; H29 -1.79 -1.79 3.42; H30 -1.64 -3.33 4.30; N31 1.96 0.18 2.11; C32 2.66 0.92 3.21; H33 2.48 0.38 4.16; C34 2.09 2.33 3.36; H35 0.99 2.36 3.41; H36 2.41 2.97 2.52; H37 2.48 2.79 4.28; C38 4.18 1.06 3.03; H39 4.40 1.80 2.24; H40 4.63 1.46 3.96; H41 4.70 0.13 2.78; Al(s) -0.68 0.47 -0.07; Al(s) -0.06 -2.24 0.24; Al(s) 2.06 0.90 0.24; Al(s) 2.76 -1.86 0.16"}, "run_times": ["a search for a fragment's poses with the learned potential PET-MAD (185 atoms): 2,935 s on 16 vCPUs (Intel Xeon).", "relaxations with a learned potential, and not DFT (185 atoms): 40 s on one shared H100.", "rev-vdW-DF2 relaxation of a slab, 5 runs (144 to 185 atoms): 128 to 799 s each on 16 vCPUs (AMD EPYC, Intel Xeon).", "rev-vdW-DF2 single point on a slab, with a search for lower electronic states, 2 runs (144 atoms): 99 to 707 s each on 16 vCPUs (AMD EPYC, Intel Xeon).", "r²SCAN+rVV10 single point on a slab, with a search for lower electronic states, 2 runs (144 to 185 atoms): 380 to 423 s each on 16 vCPUs (Intel Xeon).", "optB88-vdW single point on a slab, with a search for lower electronic states, 2 runs (144 to 185 atoms): 102 to 169 s each on 16 vCPUs (AMD EPYC).", "RPBE single point on a slab, with a search for lower electronic states, 2 runs (144 to 185 atoms): 76 to 89 s each on 16 vCPUs (AMD EPYC).", "a run of the DFT code that needed more memory (185 atoms): 639 s on 16 vCPUs (Intel Xeon).", "rev-vdW-DF2 single point on a slab, with a search for lower electronic states (185 atoms): 870 s on 32 vCPUs (Intel Xeon).", "rev-vdW-DF2 force constants of an adsorbate by finite differences in the DFT code, 7 runs (185 atoms): 1,429 to 4,322 s each on 16 vCPUs (AMD EPYC, Intel Xeon)."]}